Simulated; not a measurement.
{"formula": "GaTeI7", "space_group": "Pc", "property": "orbital make-up of the electronic states", "method": {"name": "r²SCAN+rVV10, with Löwdin's projections of the states", "program": "our DFT code", "known_error": "In our tests on 61 crystals, our DFT code and VASP agreed within 0.05 eV on a centre and 1 point on a share nine times in ten, but another choice of orbitals often changes a share by 10 to 60% of itself, and typically moves a centre by 0.1 eV, or by 0.3 for an early metal's d and 0.7 for a metal's p."}, "notes": ["Our DFT code projects the states on free atoms' orbitals, made orthogonal by Löwdin's method, and our own script averages over energy, so counts and shares are approximate.", "A shell's centre is the mean energy of the middle 80% of its filled states, over all its element's atoms, and its marks are the means around their 10% and 90% points. Its count includes its share of the bonds, so a formally empty shell has one too.", "Energies are from the valence-band top, and states are counted down to −17 eV. A shell may have gaps between its marks, so its centre is a mean and needn't be a level. Weight in a distant band can pull a mark far out, and the centre too.", "The shares of the highest filled and the lowest empty state are means over any states that are degenerate with them. Those within 0.3 eV can differ, since a flatter band nearby can outweigh that state.", "The rest of the states lies in shells that aren't named, such as most elements' outer s, or in no orbital, as between the atoms.", "These states are calculated without spin–orbit coupling, which would split I 5p and Te 5p.", "The remaining notes are on the crystal's structure and ground state.", "With spin–orbit coupling a gap in r²SCAN+rVV10 is usually too narrow, so it needn't be nearer the real one than the gap without."], "caution": "The crystal's structure or ground state is in some doubt; see the notes after the results.", "structure": {"cell": {"a": 7.197, "b": 7.12, "c": 16.123, "beta": 102.52}, "sites": [["Ga", "2a", 0, 0.0148, 0], ["Te", "2a", 0.2767, 0.4211, 0.1536], ["I", "2a", 0.1404, 0.363, 0.7675], ["I", "2a", 0.3381, 0.1286, 0.9986], ["I", "2a", 0.4902, 0.1767, 0.2694], ["I", "2a", 0.572, 0.3595, 0.6276], ["I", "2a", 0.7713, 0.1725, 0.8748], ["I", "2a", 0.9076, 0.1272, 0.1377], ["I", "2a", 0.9722, 0.3402, 0.4826]], "relaxed_in": "r²SCAN+rVV10", "starting_structure": "a calculated one from the Materials Project"}, "values": {"filled_shells": {"Ga 4s": {"electrons_per_atom": 1.1, "centre_eV": -6.94, "lower_mark_eV": -12.5, "upper_mark_eV": -5.5}, "Ga 4p": {"electrons_per_atom": 1.8, "centre_eV": null, "lower_mark_eV": null, "upper_mark_eV": -1.9}, "Te 5s": {"electrons_per_atom": 1.9, "centre_eV": -11.66, "lower_mark_eV": -13.8, "upper_mark_eV": -5.4}, "Te 5p": {"electrons_per_atom": 3.3, "centre_eV": null, "lower_mark_eV": null, "upper_mark_eV": -1.9}, "I 5p": {"electrons_per_atom": 5.2, "centre_eV": -1.48, "lower_mark_eV": -3.8, "upper_mark_eV": -0.4}}, "shares_within_0.3_eV_of_the_valence_band_top_percent": {"I 5p": 95, "Te 5p": 2, "Te 5s": 1, "the rest": 1}, "shares_within_0.3_eV_of_the_conduction_band_bottom_percent": {"I 5p": 52, "Te 5p": 38, "Te 5s": 2, "Ga 4s": 1, "Ga 4p": 1, "the rest": 5}, "shares_of_the_highest_filled_state_percent": {"I 5p": 96, "Te 5p": 2, "Te 5s": 1, "the rest": 1}, "shares_of_the_lowest_empty_state_percent": {"I 5p": 51, "Te 5p": 39, "Te 5s": 2, "Ga 4s": 1, "Ga 4p": 1, "the rest": 6}}, "ground_state": {"method": "r²SCAN+rVV10", "program": "our DFT code", "energy_above_hull_meV_per_atom": 4, "magnetic_order": "none"}, "notes_on_the_results": {"notes": ["Part of Ga 4p lies far down, among the s bands, which pull its lower mark down to −11.9 eV, and can pull its centre too, which comes out at −5.25 eV, so neither is given as a value.", "Part of Te 5p lies far down, among the s bands, which pull its lower mark down to −8.8 eV, and can pull its centre too, which comes out at −4.15 eV, so neither is given as a value.", "The remaining notes are on the crystal's structure and ground state.", "The ground state's band edges weren't searched for again with spin–orbit coupling, so its gap with that may be too wide.", "In our tests on crystals of molecules, so narrow a gap in r²SCAN+rVV10 was typically 25 to 40% narrower than HSE06's, which may itself be too narrow."]}, "run_times": {"this_property": ["Our DFT code, r²SCAN+rVV10 single point with density of states (18 atoms, 48 k-points, 256-point k-mesh for the density of states): 6.3 min on 16 vCPUs (Intel Xeon)."]}}